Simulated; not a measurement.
{"formula": "Ni4PdAlP", "space_group": "P4/mmm", "property": "surface energy and work function", "of": {"face": "(1 0 1)", "termination": "half a plane of Pd, with Ni at 0.64 Å beneath it as cut"}, "method": {"name": "r²SCAN on a slab", "program": "dft", "known_error": "In our r²SCAN tests, work functions were 0.2 eV too low on average and up to 0.7 (37 faces of 16 crystals), and five elements' mean surface energies within 21% of measurement; compounds' are untested."}, "notes": ["The slab has no spin, so any moment that Ni would take up at the face is left out.", "The surface stress is rough: in our test on one face of a metal, it went from 0.8 to 1.9 N/m with the mesh and the thickness.", "The cut leaves half of one plane on each side, and a face that ends in a whole plane can have very different values.", "The slab is bare and stoichiometric. A learned potential (PET-OMat) chose its cut and starting positions, from which r²SCAN relaxed it. A reconstruction may have been missed, and no other thickness was tried."], "structure": {"cell": {"a": 3.617, "c": 6.359}, "sites": [["Ni", "4i", 0, 0.5, 0.298], ["Pd", "1a", 0, 0, 0], ["Al", "1c", 0.5, 0.5, 0], ["P", "1b", 0, 0, 0.5]], "relaxed_in": "r²SCAN", "starting_structure": "a calculated one from the Open Quantum Materials Database", "slab": {"atoms": 56, "thickness_A": 12.6, "surface_cell": {"a": 3.62, "b": 14.63, "gamma": 90.0}}}, "values": {"surface_energy_J_per_m2": 2.08, "work_function_eV": 4.36, "tensile_surface_stress_averaged_over_directions_N_per_m": 1.7, "outer_atoms_move_out_from_slab_middle_A": {"Pd": -0.08}}, "ground_state": {"method": "r²SCAN", "program": "dft", "energy_above_hull_meV_per_atom": 0, "magnetic_order": "none"}, "notes_on_the_results": {"notes": ["The cut breaks 18.9 Ni–Ni (2.56 to 2.57 Å), 15.1 Ni–Pd (2.62 Å), 7.6 Ni–Al (2.62 Å), 7.6 Ni–P (2.22 Å) and 7.6 Pd–Al (2.56 Å) bonds per nm², for the two new faces together.", "Another cut of this face gives 2.09 J/m², as the mean of its two sides."]}, "run_times": {"this_property": ["The learned potential PET-OMat, first guess at the structure, which DFT may not use (7 atoms): 8 s on 4 vCPUs (AMD EPYC).", "The learned potential PET-OMat, screening and relaxations of candidate slabs, 4 runs (at most 112 atoms): from 45 s (1 face) to 3.3 min (13 faces) on 16 vCPUs, summing to 6.1 min.", "r²SCAN relaxation in a fixed cell, 5 runs (cell with vacuum, 4 steps): from 19 s (28 atoms, 64 k-points) to 2.4 min (56 atoms, 30 k-points) on 16 vCPUs, summing to 4.7 min.", "r²SCAN single point, 8 runs: from 9 s (14 atoms, 11×11×11 k-mesh) to 1.8 min (56 atoms, 60 k-points, cell with vacuum) on 16 vCPUs, summing to 6.2 min.", "r²SCAN single point, 2 runs (7 atoms): 37 s (2,430 k-points) and 60 s (2,520 k-points) on 4 vCPUs (Intel Xeon).", "Together these used 4.7 vCPU-hours.", "These runs were for 5 cuts of its faces together."]}}